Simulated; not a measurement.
{"formula": "TlOsH2Br8", "space_group": "C2/m", "property": "Bader charges", "method": {"name": "r²SCAN+rVV10, with Bader's analysis of the density", "program": "our DFT code", "known_error": "In our tests on over 100 crystals, our DFT code's and VASP's mean charges of an element differed by 0.01 e in the median, and by about 0.3 e at most, in perchlorates, where our DFT code's match a calculation with all the electrons."}, "notes": ["Sites are numbered by element in the order of the structure's list, and are given only where an element's atoms differ by 0.05 e or more.", "A Bader charge is not an oxidation state: in a salt it's usually smaller, and in an alloy it also counts how the atoms share the space.", "Our own script averages the atoms' charges, and gives any maximum of the density on a bond between two like atoms of a non-metal or metalloid to those atoms.", "The values leave out spin–orbit coupling.", "The remaining notes are on the crystal's structure and ground state.", "Without a U, the gap in r²SCAN+rVV10 of a compound with moments on an open d shell can be several times too narrow.", "The magnetic orders were compared without spin–orbit coupling, which is strong on Os, and can change which is lowest.", "r²SCAN+rVV10 can choose the wrong magnetic order, or give one to a crystal that really has none."], "values": {"mean_charges_e": {"Tl": 0.74, "Os": 1.25, "H": 0.21, "Br": -0.3}, "charges_of_unlike_sites_e": {"Br1": -0.29, "Br2": -0.23, "Br3": -0.34}, "mean_basin_volumes_Å3": {"Tl": 31.8, "Os": 14.8, "H": 4.7, "Br": 34.1}}, "structure": {"cell": {"a": 10.64, "b": 7.278, "c": 8.748, "beta": 99.06}, "sites": [["Tl", "2a", 0, 0, 0], ["Os", "2c", 0, 0, 0.5], ["H", "4i", 0.2818, 0, 0.7828], ["Br", "4i", 0.2323, 0, 0.5133], ["Br", "4i", 0.3151, 0, 0.9509], ["Br", "8j", 0.0188, 0.2422, 0.6999]], "relaxed_in": "r²SCAN+rVV10", "starting_structure": "a calculated one from the Alexandria database"}, "ground_state": {"method": "r²SCAN+rVV10", "program": "our DFT code", "energy_above_hull_meV_per_atom": 19, "magnetic_order": "antiferromagnetic"}, "notes_on_the_results": {"notes": ["The remaining notes are on the crystal's structure and ground state.", "The crystal's relaxation began in space group P-1 with 12 atoms in the primitive cell, and ended within 0.03 Å of the higher symmetry of space group C2/m."]}, "run_times": {"this_property": ["Our DFT code, r²SCAN+rVV10 single point with Bader charges (24 atoms, 64 k-points, spin-polarised): 90 s on 16 vCPUs (Intel Xeon)."]}}